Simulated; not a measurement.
{"series": "Ions by the loss of F from GeF₄₋ₙIₙ, in the gas", "what_changes": "the number of F ligands that I replaces, n", "about": "These values are gathered from the members' own records, and the series may have further members that aren't given here. A pair of members is compared in the methods that have both. The methods disagree on it if two put it in opposite orders, each by more than any stated margin, and it's otherwise too close to tell if one is within that margin. Signs are counted likewise. A percentage is null where the mean size is within the margin. Agreement between methods doesn't show that they're right.", "quantities": [{"quantity": "the threshold at 0 K of dissociative attachment, with the electron on what is lost, in eV", "methods_and_checks": ["A threshold is the least energy that an electron has to bring for the parts at rest, with no barrier or resonance calculated, and a negative one means that the step gives out energy. Single points in PySCF, in a triple-zeta basis with diffuse functions (quadruple zeta for CCSD(T)), on ωB97X-D3(BJ) structures, with a shared spin–orbit shift and, unless the value is vertical, zero-point energy. A member may never have been made. Each ion has the lowest form that any start reached. Other isomers weren't searched for, and may lie lower. Thresholds of attachment aren't checked against measurements."], "members": [{"member": "e⁻ + GeF4 → GeF3 + F⁻", "ωB97M-V": 1.86, "PBE0-D3(BJ)": 1.86, "r²SCAN-D4": 1.88, "B2GP-PLYP-D3(BJ)": 1.93, "CCSD(T)": 2.09}, {"member": "e⁻ + GeF3I → GeF2I + F⁻", "ωB97M-V": 1.7, "PBE0-D3(BJ)": 1.69, "r²SCAN-D4": 1.71, "B2GP-PLYP-D3(BJ)": 1.74, "CCSD(T)": 1.88}, {"member": "e⁻ + GeF2I2 → GeFI2 + F⁻", "ωB97M-V": 1.58, "PBE0-D3(BJ)": 1.54, "r²SCAN-D4": 1.56, "B2GP-PLYP-D3(BJ)": 1.58, "CCSD(T)": 1.71}, {"member": "e⁻ + GeFI3 → GeI3 + F⁻", "ωB97M-V": 1.44, "PBE0-D3(BJ)": 1.37, "r²SCAN-D4": 1.39, "B2GP-PLYP-D3(BJ)": 1.4, "CCSD(T)": 1.51}], "agreement": {"margin": 0.05, "all methods": {"on_each_member's_sign": {"agree": 4, "disagree": 0}, "on_each_pair's_order": {"agree": 6, "disagree": 0}}, "PBE0-D3(BJ) against ωB97M-V": {"on_each_member's_sign": {"agree": 4, "disagree": 0}, "on_each_pair's_order": {"agree": 6, "disagree": 0}, "mean_difference": -0.03, "mean_absolute_difference_as_percent_of_the_mean_size": 1.8, "mean_absolute_difference_in_changes_between_members_as_percent_of_their_mean_size": 17.4}, "r²SCAN-D4 against ωB97M-V": {"on_each_member's_sign": {"agree": 4, "disagree": 0}, "on_each_pair's_order": {"agree": 6, "disagree": 0}, "mean_difference": -0.01, "mean_absolute_difference_as_percent_of_the_mean_size": 1.5, "mean_absolute_difference_in_changes_between_members_as_percent_of_their_mean_size": 17.4}, "B2GP-PLYP-D3(BJ) against ωB97M-V": {"on_each_member's_sign": {"agree": 4, "disagree": 0}, "on_each_pair's_order": {"agree": 6, "disagree": 0}, "mean_difference": 0.0175, "mean_absolute_difference_as_percent_of_the_mean_size": 2.3, "mean_absolute_difference_in_changes_between_members_as_percent_of_their_mean_size": 26.8}, "CCSD(T) against ωB97M-V": {"on_each_member's_sign": {"agree": 4, "disagree": 0}, "on_each_pair's_order": {"agree": 6, "disagree": 0}, "mean_difference": 0.152, "mean_absolute_difference_as_percent_of_the_mean_size": 9.3, "mean_absolute_difference_in_changes_between_members_as_percent_of_their_mean_size": 38.4}}}, {"quantity": "the threshold at 0 K of dissociative ionisation, in eV", "methods_and_checks": ["A threshold is the least energy that an electron has to bring for the parts at rest, with no barrier or resonance calculated, and a negative one means that the step gives out energy. Single points in PySCF, in a triple-zeta basis with diffuse functions (quadruple zeta for CCSD(T)), on ωB97X-D3(BJ) structures, with a shared spin–orbit shift and, unless the value is vertical, zero-point energy. A member may never have been made. Each ion has the lowest form that any start reached. Other isomers weren't searched for, and may lie lower. The check that follows covers only the members that are marked as within it. On 16 measured thresholds of dissociative ionisation (of halomethanes, three hydrides and three carbonyls), ωB97M-V is off by a mean of 0.25 eV (2.1%), which passes the limit of 3% that was set beforehand, as do its trends."], "members": [{"member": "e⁻ + GeF4 → GeF3⁺ + F + 2 e⁻", "ωB97M-V": 15.32, "PBE0-D3(BJ)": 15.23, "r²SCAN-D4": 15.37, "B2GP-PLYP-D3(BJ)": 15.36, "CCSD(T)": 15.46}, {"member": "e⁻ + GeF2I2 → GeFI2⁺ + F + 2 e⁻", "ωB97M-V": 13.03, "PBE0-D3(BJ)": 12.87, "r²SCAN-D4": 13.01, "B2GP-PLYP-D3(BJ)": 12.94, "CCSD(T)": 13.06}, {"member": "e⁻ + GeFI3 → GeI3⁺ + F + 2 e⁻", "ωB97M-V": 12.43, "PBE0-D3(BJ)": 12.22, "r²SCAN-D4": 12.35, "B2GP-PLYP-D3(BJ)": 12.27, "CCSD(T)": 12.4}], "agreement": {"margin": 0.05, "all methods": {"on_each_member's_sign": {"agree": 3, "disagree": 0}, "on_each_pair's_order": {"agree": 3, "disagree": 0}}, "PBE0-D3(BJ) against ωB97M-V": {"on_each_member's_sign": {"agree": 3, "disagree": 0}, "on_each_pair's_order": {"agree": 3, "disagree": 0}, "mean_difference": -0.153, "mean_absolute_difference_as_percent_of_the_mean_size": 1.1, "mean_absolute_difference_in_changes_between_members_as_percent_of_their_mean_size": 4.2}, "r²SCAN-D4 against ωB97M-V": {"on_each_member's_sign": {"agree": 3, "disagree": 0}, "on_each_pair's_order": {"agree": 3, "disagree": 0}, "mean_difference": -0.0167, "mean_absolute_difference_as_percent_of_the_mean_size": 0.4, "mean_absolute_difference_in_changes_between_members_as_percent_of_their_mean_size": 4.5}, "B2GP-PLYP-D3(BJ) against ωB97M-V": {"on_each_member's_sign": {"agree": 3, "disagree": 0}, "on_each_pair's_order": {"agree": 3, "disagree": 0}, "mean_difference": -0.07, "mean_absolute_difference_as_percent_of_the_mean_size": 0.7, "mean_absolute_difference_in_changes_between_members_as_percent_of_their_mean_size": 6.9}, "CCSD(T) against ωB97M-V": {"on_each_member's_sign": {"agree": 3, "disagree": 0}, "on_each_pair's_order": {"agree": 3, "disagree": 0}, "mean_difference": 0.0467, "mean_absolute_difference_as_percent_of_the_mean_size": 0.5, "mean_absolute_difference_in_changes_between_members_as_percent_of_their_mean_size": 5.9}}}, {"quantity": "the threshold at 0 K of dissociative attachment, with the electron on what remains, in eV", "methods_and_checks": ["A threshold is the least energy that an electron has to bring for the parts at rest, with no barrier or resonance calculated, and a negative one means that the step gives out energy. Single points in PySCF, in a triple-zeta basis with diffuse functions (quadruple zeta for CCSD(T)), on ωB97X-D3(BJ) structures, with a shared spin–orbit shift and, unless the value is vertical, zero-point energy. A member may never have been made. Each ion has the lowest form that any start reached. Other isomers weren't searched for, and may lie lower. Thresholds of attachment aren't checked against measurements."], "members": [{"member": "e⁻ + GeF4 → GeF3⁻ + F", "ωB97M-V": 1.39, "PBE0-D3(BJ)": 1.42, "r²SCAN-D4": 1.55, "B2GP-PLYP-D3(BJ)": 1.54, "CCSD(T)": 1.66}, {"member": "e⁻ + GeF2I2 → GeFI2⁻ + F", "ωB97M-V": 1.09, "PBE0-D3(BJ)": 1.07, "r²SCAN-D4": 1.19, "B2GP-PLYP-D3(BJ)": 1.22, "CCSD(T)": 1.27}, {"member": "e⁻ + GeFI3 → GeI3⁻ + F", "ωB97M-V": 0.96, "PBE0-D3(BJ)": 0.92, "r²SCAN-D4": 1.05, "B2GP-PLYP-D3(BJ)": 1.06, "CCSD(T)": 1.09}], "agreement": {"margin": 0.05, "all methods": {"on_each_member's_sign": {"agree": 3, "disagree": 0}, "on_each_pair's_order": {"agree": 3, "disagree": 0}}, "PBE0-D3(BJ) against ωB97M-V": {"on_each_member's_sign": {"agree": 3, "disagree": 0}, "on_each_pair's_order": {"agree": 3, "disagree": 0}, "mean_difference": -0.01, "mean_absolute_difference_as_percent_of_the_mean_size": 2.6, "mean_absolute_difference_in_changes_between_members_as_percent_of_their_mean_size": 16.3}, "r²SCAN-D4 against ωB97M-V": {"on_each_member's_sign": {"agree": 3, "disagree": 0}, "on_each_pair's_order": {"agree": 3, "disagree": 0}, "mean_difference": 0.117, "mean_absolute_difference_as_percent_of_the_mean_size": 10.2, "mean_absolute_difference_in_changes_between_members_as_percent_of_their_mean_size": 16.3}, "B2GP-PLYP-D3(BJ) against ωB97M-V": {"on_each_member's_sign": {"agree": 3, "disagree": 0}, "on_each_pair's_order": {"agree": 3, "disagree": 0}, "mean_difference": 0.127, "mean_absolute_difference_as_percent_of_the_mean_size": 11.0, "mean_absolute_difference_in_changes_between_members_as_percent_of_their_mean_size": 11.6}, "CCSD(T) against ωB97M-V": {"on_each_member's_sign": {"agree": 3, "disagree": 0}, "on_each_pair's_order": {"agree": 3, "disagree": 0}, "mean_difference": 0.193, "mean_absolute_difference_as_percent_of_the_mean_size": 16.9, "mean_absolute_difference_in_changes_between_members_as_percent_of_their_mean_size": 32.6}}}]}